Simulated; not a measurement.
{"formula": "Ca2Ni21B6", "space_group": "Fm-3m", "property": "magnetic moments under pressure", "method": {"name": "r²SCAN, from cells of slightly less and more volume with the shape and atoms relaxed, at 0 K", "program": "dft", "known_error": "In our tests of r²SCAN on three strongly magnetic metals, the net moment's fall with pressure was within 12% of the measured one in two of them, but three times too small in YFe₂, and in 29 crystals whose d ln m/d ln V was 1 or more, another meta-GGA found no magnetic order in half, and typically differed by a factor of two in the rest."}, "caution": "The crystal's structure or ground state is in some doubt; see the notes after the results.", "structure": {"cell": {"a": 10.561}, "sites": [["Ca", "8c", 0.25, 0.25, 0.25], ["Ni", "4a", 0, 0, 0], ["Ni", "32f", 0.3877, 0.3877, 0.3877], ["Ni", "48h", 0, 0.1676, 0.1676], ["B", "24e", 0.2722, 0, 0]], "relaxed_in": "r²SCAN", "starting_structure": "a calculated one from the Materials Project"}, "values": {"log_moment_slope_with_log_volume": 5.75, "hydrostatic_bulk_modulus_GPa": 199}, "ground_state": {"method": "r²SCAN", "program": "dft", "energy_above_hull_meV_per_atom": 40, "magnetic_order": "antiferromagnetic", "kind_of_order_is_decided_in_this_method": false}, "notes_on_the_results": {"notes": ["With 2% less and more volume (steps of 0.02 in ln V), and the shape and atoms relaxed, in the same magnetic order, the pressure changes by +4.19 and −3.79 GPa, which is a bulk modulus of 199 GPa.", "The integral of the spin density's size, which is 0.11 μB per atom, changes by −10.39% when squeezed and by +12.63% when stretched, so d ln m/d ln V is 5.75.", "The remaining notes are on the crystal's structure and ground state.", "The magnetic order is undecided, since the lowest states are too close to rank with confidence. DFT often gives a metal weak moments that the real one lacks, so this one's may not be real.", "In its magnetic order, a distortion shifts atoms by up to 0.02 Å, which is averaged out in the structure that is given."]}, "run_times": {"this_property": ["r²SCAN relaxation in a fixed cell, 5 runs (116 atoms, 100 k-points, spin-polarised): from 10 min (3 steps) to 13 min (4 steps) on 16 vCPUs (AMD EPYC), summing to 57 min."]}}